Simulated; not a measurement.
{"property": "hyperfine couplings of a paramagnetic defect, as ESR and ENDOR would see them", "host": "hafnon, HfSiO₄", "formula": "HfSiO4", "defect": "N on a site of O next to a vacancy of O", "symbol": "N_O–v_O", "charge": 2, "spin_S": "1/2", "method": "Every coupling is calculated by DFT, and not measured, in the plane-wave PAW program VASP 6.6.1 (a patched build), with the tensors as in Szász, Hornos, Marsman and Gali (Phys. Rev. B 88, 075202). Each is under its method's name: the screened hybrid HSE06; DD-PBE0, an unscreened hybrid with a share of 1/ε∞ = 0.269 of exact exchange (with ε∞ from r²SCAN in our DFT code); the meta-GGA r²SCAN; or the GGA PBEsol. With less exact exchange a trapped carrier tends to spread further. The cell has 180 sites, on r²SCAN's lattice from our DFT code, with the Γ point alone, a cutoff of 400 eV and the PAW files Hf_sv, N, O and Si_GW. The starting structure and the spin came from an earlier search over sites, shapes and spins, in r²SCAN and HSE06 in our DFT code. HSE06 relaxed it at that spin, aiming at forces under 0.05 eV/Å. Each method was then made self-consistent at that one structure and spin, from HSE06's orbitals. The contact term includes VASP's perturbative term for the core's polarisation at N and O, which VASP finds with a GGA's potential in every method. It leaves out the frozen core's polarisation at Hf and Si. No quadrupole coupling is given for Hf, as the field gradient there depends too much on the PAW file or on spin–orbit coupling. The calculation is scalar-relativistic, with no spin–orbit coupling, and so has no g shift and no orbital term. It has no vibrations either. Nuclear spins, moments and abundances are from EasySpin's table, after Stone (IAEA INDC(NDS)-0658 and 0650).", "lab_check": "For nuclei other than transition-metal guests' own, the method passed its check against 73 measured couplings of 45 centres: HSE06's median error in a coupling's size was 7%, with 65 within 30%. DD-PBE0's was 7%, r²SCAN's 10% and PBEsol's 19%. HSE06's median error in 16 measured quadrupole couplings' sizes was 8%, and 58 of 71 centres had the point group of their source's model. Signs weren't checked, and many of the measured values were read from abstracts or from others' tables. Another 8 measured centres have no finished calculation.", "known_error": "In tests in HSE06 on a few centres, the largest coupling of the atom with the most spin changed by up to 7% in a cell twice as large (5 centres, in SiC, AlN, Si₃N₄ and HfO₂), by up to 3% with a higher cutoff and finer grids (9 centres), and by under 1% when relaxed further (10). In the first two of those tests, weaker couplings changed by up to 11% and 6%. All of those were at the Γ point. For five more centres in smaller cells of InGaZnO₄, In₂O₃ and ZnO, three of them at a mean-value point, the higher cutoff and finer grids changed none by over 4%. In narrower gaps the spin reaches further, and the errors are larger: for Se⁺ in Si, in PBEsol, 512 sites on a mesh changed the nearest Si's coupling by about 20%, and a weaker one by over a factor of two. Each PAW file was tested on a few small radicals or free ions, against all-electron X2C in PySCF in the same functional, with the coupling's operator by our own code. Each isotope below has VASP's error in a for the worst test with s-like spin, and for the worst with pure p or d spin, whose a comes from polarisation alone, where there was such a test. Those errors are percentages of the all-electron HSE06 value, and a positive one lies on the side away from zero. With p or d spin, much of r²SCAN's and PBEsol's difference from HSE06 in a is this error in the core's treatment, so b and the atoms' spins compare the functionals more fairly. The field gradients weren't tested in that way. Quadrupole couplings of B, Zn, Ga, Ge and In may be somewhat off. Searching 61 defects again, with three times the random moves, found a lower state at 7 of their 183 stable charges (4%).", "definitions": "Couplings are for H = S·A·I, with the state's whole spin S, and include the sign of the isotope's magnetic moment. The isotropic part a is the contact term. The axial part b is half of the dipolar principal value of largest size, so an axial tensor has a + 2b along its axis and a − b across it. At g = 2, 28.0 MHz splits a line by 1 mT. Vzz is the electric field gradient's principal value of largest size, and η is |Vxx − Vyy|/|Vzz|. In the methods other than HSE06, b and Vzz are from the principal values whose axes lie nearest to HSE06's. An atom's spin is the net spin, in electrons, of all the space that is nearer to it than to any other atom, so a vacancy's is shared among its neighbours. The parts by angular momentum are those within its PAW sphere, which misses much of a diffuse orbital and can take in some of a neighbour's. Places are in Å from the defect's middle. They and the axes are in the Cartesian frame of the primitive cell below. A small v is a vacancy.", "structure_in_HSE06": {"in_words": "One N lies on a 3-fold site of O, with 1 Si at 1.77 Å and 2 Hf at 2.20 to 2.26 Å. A 3-fold site of O is empty, 2.25 Å from the N. Of the host's other atoms, these have drawn together: O–Si from 3.30 to 1.75 Å. Of the host's other atoms, these have drawn apart: O–Hf from 2.26 to 3.16 Å.", "atoms_as_element_x_y_z_spin": ["N 0.00 0.41 -1.05 0.87", "Si -0.01 1.67 -2.30 0.01", "Hf 0.00 -1.79 -0.94 -0.01", "Hf 0.00 1.88 0.67 -0.01", "O 0.00 -2.87 1.11 0.00", "Si 0.00 -2.33 2.62 0.00", "O -0.02 2.94 -1.27 0.01", "O 1.24 -1.47 3.16 0.00", "O -1.24 -1.48 3.17 0.00", "O -2.05 1.65 0.22 0.03", "O 2.05 1.67 0.21 0.03", "O 2.00 -1.59 -0.40 0.01", "O -2.00 -1.60 -0.40 0.01", "O -1.19 1.63 2.50 0.00", "O 1.20 1.64 2.50 0.00", "O 1.21 1.64 -3.38 0.01", "O -1.22 1.65 -3.38 0.01", "O 1.21 -1.66 -2.76 0.00", "O -1.20 -1.67 -2.76 0.00", "O 0.00 -3.43 3.98 0.00"]}, "spin_on_all_atoms_by_element": {"HSE06": {"Hf": -0.02, "N": 0.87, "O": 0.13, "Si": 0.01}, "DD-PBE0": {"Hf": -0.02, "N": 0.87, "O": 0.13, "Si": 0.01}, "r²SCAN": {"Hf": -0.02, "N": 0.85, "O": 0.16, "Si": 0.01}, "PBEsol": {"Hf": -0.01, "N": 0.79, "O": 0.21, "Si": 0.01}}, "isotopes": {"¹⁴N": {"I": "1", "γ/2π_MHz/T": 3.078, "Q_barn": 0.02044, "natural_abundance_percent": 99.632, "tests_on_radicals": {"with s-like spin": {"all_electron_a_in_HSE06_MHz": 127, "VASP's_error_percent": {"HSE06": 2, "r²SCAN": 13, "PBEsol": 5}}, "with pure p spin": {"all_electron_a_in_HSE06_MHz": 26.2, "VASP's_error_percent": {"HSE06": 6, "r²SCAN": 67, "PBEsol": 22}}, "VASP's_error_in_b_in_HSE06_percent": 3}}, "²⁹Si": {"I": "1/2", "γ/2π_MHz/T": -8.465, "natural_abundance_percent": 4.6832, "tests_on_radicals": {"with s-like spin": {"all_electron_a_in_HSE06_MHz": -416, "VASP's_error_percent": {"HSE06": 1, "r²SCAN": -5, "PBEsol": 2}}, "with pure p spin": {"all_electron_a_in_HSE06_MHz": -145, "VASP's_error_percent": {"HSE06": 3, "r²SCAN": -15, "PBEsol": 8}}, "VASP's_error_in_b_in_HSE06_percent": -1}}, "¹⁷⁷Hf": {"I": "7/2", "γ/2π_MHz/T": 1.728, "Q_barn": 3.37, "natural_abundance_percent": 18.6, "tests_on_radicals": {"with pure d spin": "none", "with s-like spin": {"all_electron_a_in_HSE06_MHz": 511, "VASP's_error_percent": {"HSE06": 10, "r²SCAN": 10, "PBEsol": 12}}, "VASP's_error_in_b_in_HSE06_percent": -7}}, "¹⁷O": {"I": "5/2", "γ/2π_MHz/T": -5.774, "Q_barn": -0.0256, "natural_abundance_percent": 0.038, "tests_on_radicals": {"with s-like spin": {"all_electron_a_in_HSE06_MHz": -275, "VASP's_error_percent": {"HSE06": 3, "r²SCAN": 15, "PBEsol": 6}}, "with pure p spin": {"all_electron_a_in_HSE06_MHz": -58.8, "VASP's_error_percent": {"HSE06": 5, "r²SCAN": 69, "PBEsol": 19}}, "VASP's_error_in_b_in_HSE06_percent": 2}}}, "about_the_shells": "No symmetry was imposed on the runs. The approximate point group has those of the crystal's operations that keep the nearby atoms within 0.07 Å (0.2 Å in a flexible network, if its bonds match), and the main spins and their couplings within 15%, in HSE06 or on a mesh if one was run. Spins and tensors are averaged over it, since the supercell and its k-point often have less symmetry than the defect. Where they split like nuclei by more than that, the group found is too low. A shell is the nuclei of one element that lie about as far from the defect's middle and whose principal values match within about 5% of the largest, by symmetry or by chance. Its values are their mean, and its place, neighbours and axis are those of one of them. Only the defect's own atoms, those with the most spin and the most strongly coupled are given, and none that lies nearly as close to the defect's image in the next cell. The values are for one frozen structure, whose spin can be gathered on fewer atoms than ESR finds. A real centre that hops or tunnels between like distortions shows their average, and one on another of the host's sites may differ.", "approximate_point_group": "Cs", "shells": [{"nucleus": "¹⁴N", "count": 1, "role": "the defect's own and the one with the most spin in HSE06", "place_Å": "0.00 0.41 -1.05", "neighbours": "1 Si at 1.77 Å and 2 Hf at 2.20 to 2.26 Å", "spin_on_each_atom": {"HSE06": 0.87, "DD-PBE0": 0.874, "r²SCAN": 0.852, "PBEsol": 0.789}, "spin_in_its_sphere_in_HSE06": {"s": 0.02, "p": 0.548}, "isotropic_a_MHz": {"HSE06": 26.0, "DD-PBE0": 26.4, "r²SCAN": 51.5, "PBEsol": 19.4}, "core's_part_of_a_in_HSE06_MHz": -39.6, "axial_b_MHz": {"HSE06": 39.4, "DD-PBE0": 39.6, "r²SCAN": 39.3, "PBEsol": 35.7}, "principal_values_in_HSE06_MHz": [105, -14.0, -12.9], "axis_of_b_in_HSE06": "1.00 0.00 0.00", "quadrupole_coupling_eQVzz/h_MHz": {"HSE06": 5.29, "DD-PBE0": 5.31, "r²SCAN": 5.16, "PBEsol": 4.83}, "η_in_HSE06": 0.42}, {"nucleus": "²⁹Si", "count": 1, "place_Å": "-0.01 1.67 -2.30", "from_the_nearest_atom_with_the_most_spin_Å": 1.77, "neighbours": "3 O at 1.63 Å and 1 N at 1.77 Å", "spin_on_each_atom": {"HSE06": 0.013, "DD-PBE0": 0.013, "r²SCAN": 0.009, "PBEsol": 0.013}, "spin_in_its_sphere_in_HSE06": {"s": -0.004, "p": -0.004, "d": 0.007}, "isotropic_a_MHz": {"HSE06": 31.5, "DD-PBE0": 31.8, "r²SCAN": 32.9, "PBEsol": 27.9}, "axial_b_MHz": {"HSE06": 0.96, "DD-PBE0": 0.96, "r²SCAN": 0.9, "PBEsol": 0.94}, "principal_values_in_HSE06_MHz": [33.5, 31.1, 30.1], "axis_of_b_in_HSE06": "0.00 0.94 0.34"}, {"nucleus": "¹⁷⁷Hf", "count": 1, "place_Å": "0.00 -1.79 -0.94", "from_the_nearest_atom_with_the_most_spin_Å": 2.2, "neighbours": "6 O at 2.04 to 2.32 Å and 1 N at 2.20 Å", "spin_on_each_atom": {"HSE06": -0.007, "DD-PBE0": -0.007, "r²SCAN": -0.009, "PBEsol": -0.007}, "spin_in_its_sphere_in_HSE06": {"s": -0.001, "p": -0.001, "d": -0.007}, "isotropic_a_MHz": {"HSE06": -24.4, "DD-PBE0": -24.8, "r²SCAN": -27.4, "PBEsol": -21.4}, "axial_b_MHz": {"HSE06": -1.32, "DD-PBE0": -1.35, "r²SCAN": -1.48, "PBEsol": -1.07}, "principal_values_in_HSE06_MHz": [-27.1, -23.5, -22.7], "axis_of_b_in_HSE06": "0.00 1.00 0.10"}, {"nucleus": "¹⁷O", "count": 2, "place_Å": "-2.05 1.65 0.22", "from_the_nearest_atom_with_the_most_spin_Å": 2.71, "neighbours": "1 Si at 1.63 Å and 2 Hf at 2.12 to 2.30 Å", "spin_on_each_atom": {"HSE06": 0.03, "DD-PBE0": 0.029, "r²SCAN": 0.034, "PBEsol": 0.042}, "spin_in_its_sphere_in_HSE06": {"s": 0.002, "p": 0.025}, "isotropic_a_MHz": {"HSE06": -12.7, "DD-PBE0": -12.8, "r²SCAN": -14.2, "PBEsol": -11.1}, "core's_part_of_a_in_HSE06_MHz": 4.03, "axial_b_MHz": {"HSE06": -5.27, "DD-PBE0": -5.17, "r²SCAN": -6.0, "PBEsol": -6.88}, "principal_values_in_HSE06_MHz": [-23.2, -7.48, -7.36], "axis_of_b_in_HSE06": "0.65 -0.60 -0.48", "quadrupole_coupling_eQVzz/h_MHz": {"HSE06": -2.79, "DD-PBE0": -2.8, "r²SCAN": -2.57, "PBEsol": -2.43}, "η_in_HSE06": 0.9}, {"nucleus": "¹⁷⁷Hf", "count": 1, "place_Å": "0.00 1.88 0.67", "from_the_nearest_atom_with_the_most_spin_Å": 2.26, "neighbours": "6 O at 2.00 to 2.21 Å and 1 N at 2.26 Å", "spin_on_each_atom": {"HSE06": -0.012, "DD-PBE0": -0.012, "r²SCAN": -0.014, "PBEsol": -0.012}, "spin_in_its_sphere_in_HSE06": {"s": -0.001, "p": -0.001, "d": -0.012}, "isotropic_a_MHz": {"HSE06": -19.1, "DD-PBE0": -19.4, "r²SCAN": -20.5, "PBEsol": -16.8}, "axial_b_MHz": {"HSE06": -0.92, "DD-PBE0": -0.94, "r²SCAN": -1.02, "PBEsol": -0.77}, "principal_values_in_HSE06_MHz": [-21.0, -18.5, -17.9], "axis_of_b_in_HSE06": "0.00 0.84 0.54"}, {"nucleus": "¹⁷O", "count": 2, "place_Å": "-2.00 -1.60 -0.40", "from_the_nearest_atom_with_the_most_spin_Å": 2.91, "neighbours": "1 Si at 1.63 Å and 2 Hf at 2.09 to 2.35 Å", "spin_on_each_atom": {"HSE06": 0.014, "DD-PBE0": 0.014, "r²SCAN": 0.016, "PBEsol": 0.02}, "spin_in_its_sphere_in_HSE06": {"s": 0.001, "p": 0.011}, "isotropic_a_MHz": {"HSE06": -5.16, "DD-PBE0": -5.19, "r²SCAN": -6.09, "PBEsol": -4.41}, "core's_part_of_a_in_HSE06_MHz": 1.86, "axial_b_MHz": {"HSE06": -2.55, "DD-PBE0": -2.5, "r²SCAN": -2.95, "PBEsol": -3.38}, "principal_values_in_HSE06_MHz": [-10.3, -2.66, -2.57], "axis_of_b_in_HSE06": "0.44 0.89 -0.10", "quadrupole_coupling_eQVzz/h_MHz": {"HSE06": -2.84, "DD-PBE0": -2.85, "r²SCAN": -2.61, "PBEsol": -2.52}, "η_in_HSE06": 0.87}, {"nucleus": "¹⁷O", "count": 2, "place_Å": "1.21 1.64 -3.38", "from_the_nearest_atom_with_the_most_spin_Å": 2.9, "neighbours": "1 Si at 1.63 Å and 2 Hf at 2.13 to 2.28 Å", "spin_on_each_atom": {"HSE06": 0.01, "DD-PBE0": 0.01, "r²SCAN": 0.012, "PBEsol": 0.015}, "spin_in_its_sphere_in_HSE06": {"p": 0.009}, "isotropic_a_MHz": {"HSE06": -1.59, "DD-PBE0": -1.61, "r²SCAN": -2.05, "PBEsol": -1.03}, "core's_part_of_a_in_HSE06_MHz": 1.45, "axial_b_MHz": {"HSE06": -2.08, "DD-PBE0": -2.04, "r²SCAN": -2.47, "PBEsol": -2.78}, "principal_values_in_HSE06_MHz": [-5.76, 0.55, 0.43], "axis_of_b_in_HSE06": "-0.05 -0.58 0.81", "quadrupole_coupling_eQVzz/h_MHz": {"HSE06": -3.14, "DD-PBE0": -3.15, "r²SCAN": -2.95, "PBEsol": -2.79}, "η_in_HSE06": 0.76}, {"nucleus": "¹⁷O", "count": 2, "place_Å": "-1.20 -1.67 -2.76", "from_the_nearest_atom_with_the_most_spin_Å": 2.95, "neighbours": "1 Si at 1.63 Å and 2 Hf at 2.14 to 2.19 Å", "spin_on_each_atom": {"HSE06": 0.005, "DD-PBE0": 0.005, "r²SCAN": 0.006, "PBEsol": 0.008}, "spin_in_its_sphere_in_HSE06": {"p": 0.004}, "isotropic_a_MHz": {"HSE06": -1.42, "DD-PBE0": -1.42, "r²SCAN": -1.65, "PBEsol": -1.24}, "core's_part_of_a_in_HSE06_MHz": 0.69, "axial_b_MHz": {"HSE06": -1.17, "DD-PBE0": -1.15, "r²SCAN": -1.32, "PBEsol": -1.57}, "principal_values_in_HSE06_MHz": [-3.76, -0.29, -0.21], "axis_of_b_in_HSE06": "0.25 0.81 0.53", "quadrupole_coupling_eQVzz/h_MHz": {"HSE06": -2.67, "DD-PBE0": -2.67, "r²SCAN": -2.49, "PBEsol": -2.4}, "η_in_HSE06": 0.96}], "agreement_between_methods": {"about": "Each is against HSE06. The overlap is 1 − Σ|s − s′|/Σ(|s| + |s′|) over all atoms, and is 1 where their spins are the same. The counts and the mean are over the shells above that have a principal value of 5 MHz or more in HSE06, and the mean is of the changes' sizes, in the principal value whose axis lies nearest to that of HSE06's largest. DD-PBE0 has nearly HSE06's share of exact exchange in this host, so their agreement is little test.", "DD-PBE0": {"overlap_of_the_atoms'_spins": 1.0, "shells_with_the_same_sign_of_a": "7 of 7", "same_strongest_shell": true, "mean_change_in_the_largest_principal_value_percent": 1}, "r²SCAN": {"overlap_of_the_atoms'_spins": 0.98, "shells_with_the_same_sign_of_a": "7 of 7", "same_strongest_shell": true, "mean_change_in_the_largest_principal_value_percent": 14}, "PBEsol": {"overlap_of_the_atoms'_spins": 0.92, "shells_with_the_same_sign_of_a": "7 of 7", "same_strongest_shell": true, "mean_change_in_the_largest_principal_value_percent": 11}}, "host_crystal": {"space_group": "I4_1/amd", "primitive_cell_Å": ["3.2906 3.2906 2.9854", "-3.2906 -3.2906 2.9854", "3.2906 -3.2906 -2.9854"], "supercell_matrix": [[3, 1, 1], [-1, 0, 2], [-2, -3, -2]], "nearest_image_Å": 13.7}, "run_times": ["a rough start in PBEsol or PBEsol+U, an HSE06 relaxation, and the couplings in HSE06 and then in the three other methods, in VASP (179 atoms): 14,500 s on 16 vCPUs (AMD EPYC)."]}